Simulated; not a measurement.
{"formula": "SrLaGa4", "space_group": "P6/mmm", "property": "surface energy and work function", "of": {"face": "(1 0 -1 0)", "termination": "half a plane of SrLa, with 2 Ga at 1.25 Å beneath it as cut"}, "method": {"name": "r²SCAN on a slab", "program": "dft", "known_error": "In our r²SCAN tests, work functions were 0.2 eV too low on average and up to 0.7 (37 faces of 16 crystals), and five elements' mean surface energies within 21% of measurement; compounds' are untested."}, "notes": ["The surface stress is rough: in our test on one face of a metal, it went from 0.8 to 1.9 N/m with the mesh and the thickness.", "The cut leaves half of one plane on each side, and a face that ends in a whole plane can have very different values.", "The cut breaks 15.1 La–Ga (3.31 Å), 15.1 Sr–Ga (3.48 Å), 5.0 Ga–Ga (2.49 Å) and 5.0 Sr–Sr (4.32 Å) bonds per nm², for the two new faces together.", "The slab is bare and stoichiometric. A learned potential (PET-OMat) chose its cut and starting positions, from which r²SCAN relaxed it. A reconstruction may have been missed, and no other thickness was tried."], "caution": "Some of these results are doubtful; see the notes after them.", "values": {"surface_energy_J_per_m2": 1.25, "work_function_eV": 2.87, "tensile_surface_stress_averaged_over_directions_N_per_m": -0.1, "outer_atoms_move_out_from_slab_middle_A": {"Sr": -0.17, "La": -0.18}}, "structure": {"cell": {"a": 4.315, "c": 9.22}, "sites": [["Sr", "1a", 0, 0, 0], ["La", "1b", 0, 0, 0.5], ["Ga", "4h", "1/3", "2/3", 0.2634]], "relaxed_in": "r²SCAN", "starting_structure": "a calculated one, made by putting other elements into a structure from the Materials Project or the Crystallography Open Database and relaxing it with the learned potential PET-OMat", "slab": {"atoms": 48, "thickness_A": 14.9, "surface_cell": {"a": 4.32, "b": 18.44, "gamma": 90.0}}}, "ground_state": {"method": "r²SCAN", "program": "dft", "energy_above_hull_meV_per_atom": 0, "magnetic_order": "none"}, "notes_on_the_results": {"notes": ["Those differ slightly, which adds to the error of any difference between the runs, and can by itself fail a check.", "Another cut of this face gives 1.24 J/m², as the mean of its two sides."]}, "run_times": {"this_property": ["The learned potential PET-OMat, first guess at the structure, which DFT may not use (6 atoms): 7 s on 4 vCPUs (Intel Xeon).", "The learned potential PET-OMat, screening and relaxations of candidate slabs, 3 runs (at most 112 atoms): from 43 s (1 face) to 3.9 min (13 faces) on 16 vCPUs (Intel Xeon), summing to 5.3 min.", "r²SCAN relaxation in a fixed cell, 2 runs (cell with vacuum, 5 steps): 23 s (12 atoms, 81 k-points) and 2.2 min (24 atoms, 45 k-points) on 4 vCPUs (Intel Xeon).", "r²SCAN relaxation in a fixed cell, 2 runs (cell with vacuum): 52 s (24 atoms, 36 k-points, 5 steps) and 87 s (48 atoms, 18 k-points, 6 steps) on 16 vCPUs.", "r²SCAN relaxation in a fixed cell (30 atoms, 36 k-points, cell with vacuum, 6 steps): 5 s on one H100 GPU.", "r²SCAN single point, 6 runs: from 10 s (6 atoms, 1,352 k-points) to 2.6 min (30 atoms, 65 k-points, cell with vacuum) on 4 vCPUs, summing to 7.5 min.", "r²SCAN single point, 3 runs: from 48 s (12 atoms, 702 k-points) to 1.7 min (48 atoms, 39 k-points, cell with vacuum) on 16 vCPUs (Intel Xeon), summing to 3.7 min.", "r²SCAN single point (24 atoms, 104 k-points, cell with vacuum): 14 min on 4 vCPUs (AMD EPYC 7R43).", "Together these used 4.7 vCPU-hours and 5 s of an H100.", "These runs were for 5 cuts of its faces together."]}}